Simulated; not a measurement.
{"formula": "Th3N4", "space_group": "R-3m", "property": "relaxed structure and ground state", "method": {"name": "PBE", "program": "dft", "in_general": "The crystal is relaxed with density functional theory in a plane-wave PAW code, using PBE, a GGA functional, with spin. DFT starts from a learned potential's guess (PET-MAD or PET-OMat) where that lies near the starting structure, and from the starting structure too where the guess goes far. A few collinear magnetic orders are tried wherever a moment survives, and the relaxation keeps the starting symmetry unless such an order lowers it. All this is at 0 K, for perfectly ordered crystals, without zero-point energy, spin–orbit coupling, a Hubbard U or long-range dispersion forces."}, "notes": ["Thorium has no stable isotope, so this crystal is radioactive."], "structure": {"cell": {"a": 3.879, "c": 27.477}, "sites": [["Th", "3a", 0, 0, 0], ["Th", "6c", 0, 0, 0.2219], ["N", "6c", 0, 0, 0.1326], ["N", "6c", 0, 0, 0.3769]], "relaxed_in": "PBE", "starting_structure": "a measured one from the Crystallography Open Database", "before_relaxation": {"space_group": "R-3m", "cell": {"a": 3.875, "c": 27.39}, "sites": [["Th", "3a", 0, 0, 0], ["Th", "6c", 0, 0, 0.2221], ["N", "6c", 0, 0, 0.132], ["N", "6c", 0, 0, 0.3766]]}}, "values": {"volume_Å3_per_atom": 17.05, "density_g_per_cm3": 10.47, "formation_energy_eV_per_atom": -1.581, "band_gap_eV": 1.45, "least_direct_gap_eV": 1.9, "magnetic_order": "none"}, "measured": ["Measured at an unlisted temperature: a = 3.875 Å and c = 27.390 Å (Bowman and Arnold, Acta Crystallographica B 27, 243, 1971; COD 2107066). The relaxed volume is 0.5% larger. In the measured cell, the relaxed fractional coordinates put every atom within 0.02 Å of its measured place."], "notes_on_the_results": {"notes": ["Relaxed Th₃N₄: space group R-3m, 7 atoms in the primitive cell, 17.05 Å³ per atom, 10.47 g/cm³", "Neighbours: Th1 has 6 N at 2.54 Å and 12 Th (6 at 3.79 and 6 at 3.88 Å) [ThN₆ octahedron, angles 80 to 100°]. Th2 has 7 N (3 at 2.31, 1 at 2.45 and 3 at 2.91 Å) and 12 Th (3 at 3.77, 3 at 3.79 and 6 at 3.88 Å). N1 has 4 Th (3 at 2.31 and 1 at 2.45 Å). N2 has 6 Th (3 at 2.54 and 3 at 2.91 Å).", "Formation energy: −1.581 eV per atom, from fcc Th (space group Fm-3m) and N₂ molecules.", "Magnetism: no moments survive from a start with parallel spins.", "Band gap (PBE): 1.45 eV, indirect, from a point near k = (0.31, 0.35, 0.81) to the zone-boundary point k = (0, 0.5, 1). The least direct gap is 1.90 eV, at a point near k = (0.27, 0.36, 1). Here k is in the reciprocal axes of the conventional cell."]}, "run_times": {"this_calculation": ["PBE single point, 2 runs (7 atoms): 5 s (100 k-points, spin-polarised) and 9 s (432 k-points) on 4 vCPUs (AMD EPYC).", "PBE relaxation (7 atoms, 100 k-points, 7 steps): 6 s on 4 vCPUs (AMD EPYC).", "PBE single point with band energies, 3 runs (7 atoms, 100 k-points): from 5 s (bands at 46 k-points) to 10 s (bands at 61 k-points) on 4 vCPUs (AMD EPYC), summing to 21 s.", "Together these used 2.7 vCPU-minutes."]}}